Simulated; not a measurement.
{"series": "AlN with 4 X on cation sites and 2 V on cation sites, in a cell of 48 formula units, stress-free", "what_changes": "the element X", "about": "These values are gathered from the members' own records, and the series may have further members that aren't given here. A pair of members is compared in the methods that have both. The methods disagree on it if two put it in opposite orders, each by more than any stated margin, and it's otherwise too close to tell if one is within that margin. Signs are counted likewise. A percentage is null where the mean size is within the margin. Agreement between methods doesn't show that they're right.", "quantities": [{"quantity": "the rock salt phase's energy over the wurtzite phase's, in meV per formula unit", "methods_and_checks": ["DFT, from structures that the learned potential PET-MAD proposed. Each semilocal functional has its own relaxations, and any other method is a single point on those of r²SCAN+rVV10. Rock salt's cations are always quasi-random. The nearest checks against measurements follow, for r²SCAN+rVV10. The dopant's share past which rock salt is lower than wurtzite, against where it first appears in films: 33% off on 4 values (mark 25%). This missed our marks. It's 49% against 35 to 40% in AlScN, 37% against 58% in ZnMgO, and 19% against 30% in AlCrN."], "members": [{"member": "Mg", "r²SCAN+rVV10": 260.8, "r²SCAN": 302.9, "PBEsol": 174.5, "LDA": 156.0, "HSE06": 264.3}, {"member": "Ca", "r²SCAN+rVV10": 334.3, "r²SCAN": 376.8, "PBEsol": 236.7, "LDA": 220.5, "HSE06": 341.2}, {"member": "Zn", "r²SCAN+rVV10": 347.7, "r²SCAN": 390.5, "PBEsol": 259.8, "LDA": 247.0, "HSE06": 350.8}], "agreement": {"margin": 2.0, "all methods": {"on_each_member's_sign": {"agree": 3, "disagree": 0}, "on_each_pair's_order": {"agree": 3, "disagree": 0}}, "r²SCAN against r²SCAN+rVV10": {"on_each_member's_sign": {"agree": 3, "disagree": 0}, "on_each_pair's_order": {"agree": 3, "disagree": 0}, "mean_difference": 42.5, "mean_absolute_difference_as_percent_of_the_mean_size": 13.5, "mean_absolute_difference_in_changes_between_members_as_percent_of_their_mean_size": 0.8}, "PBEsol against r²SCAN+rVV10": {"on_each_member's_sign": {"agree": 3, "disagree": 0}, "on_each_pair's_order": {"agree": 3, "disagree": 0}, "mean_difference": -90.6, "mean_absolute_difference_as_percent_of_the_mean_size": 28.8, "mean_absolute_difference_in_changes_between_members_as_percent_of_their_mean_size": 13.0}, "LDA against r²SCAN+rVV10": {"on_each_member's_sign": {"agree": 3, "disagree": 0}, "on_each_pair's_order": {"agree": 3, "disagree": 0}, "mean_difference": -106.0, "mean_absolute_difference_as_percent_of_the_mean_size": 33.9, "mean_absolute_difference_in_changes_between_members_as_percent_of_their_mean_size": 15.1}, "HSE06 against r²SCAN+rVV10": {"on_each_member's_sign": {"agree": 3, "disagree": 0}, "on_each_pair's_order": {"agree": 3, "disagree": 0}, "mean_difference": 4.5, "mean_absolute_difference_as_percent_of_the_mean_size": 1.4, "mean_absolute_difference_in_changes_between_members_as_percent_of_their_mean_size": 4.4}}}, {"quantity": "the wurtzite phase's gap, in eV", "methods_and_checks": ["DFT, from structures that the learned potential PET-MAD proposed. Each semilocal functional has its own relaxations, and any other method is a single point on those of r²SCAN+rVV10. The gap counts a defect's level. The nearest checks against measurements follow. The HSE06 gap, against AlScN, AlBN, AlYN and ZnMgO films: 12% off on 13 values (mark 10%); the changes are 39% off; 7 of 8 go the right way. This missed our marks."], "members": [{"member": "Mg", "r²SCAN+rVV10": 1.85, "r²SCAN": 1.85, "PBEsol": 1.58, "LDA": 1.57, "HSE06": 2.85}, {"member": "Ca", "r²SCAN+rVV10": 1.39, "r²SCAN": 1.39, "PBEsol": 1.17, "LDA": 1.14, "HSE06": 2.43}, {"member": "Zn", "r²SCAN+rVV10": 1.73, "r²SCAN": 1.73, "PBEsol": 1.5, "LDA": 1.48, "HSE06": 2.75}], "agreement": {"margin": 0.03, "all methods": {"on_each_member's_sign": {"agree": 3, "disagree": 0}, "on_each_pair's_order": {"agree": 3, "disagree": 0}}, "r²SCAN against r²SCAN+rVV10": {"on_each_member's_sign": {"agree": 3, "disagree": 0}, "on_each_pair's_order": {"agree": 3, "disagree": 0}, "mean_difference": 0.0, "mean_absolute_difference_as_percent_of_the_mean_size": 0.0, "mean_absolute_difference_in_changes_between_members_as_percent_of_their_mean_size": 0.0}, "PBEsol against r²SCAN+rVV10": {"on_each_member's_sign": {"agree": 3, "disagree": 0}, "on_each_pair's_order": {"agree": 3, "disagree": 0}, "mean_difference": -0.24, "mean_absolute_difference_as_percent_of_the_mean_size": 14.5, "mean_absolute_difference_in_changes_between_members_as_percent_of_their_mean_size": 10.9}, "LDA against r²SCAN+rVV10": {"on_each_member's_sign": {"agree": 3, "disagree": 0}, "on_each_pair's_order": {"agree": 3, "disagree": 0}, "mean_difference": -0.26, "mean_absolute_difference_as_percent_of_the_mean_size": 15.7, "mean_absolute_difference_in_changes_between_members_as_percent_of_their_mean_size": 6.5}, "HSE06 against r²SCAN+rVV10": {"on_each_member's_sign": {"agree": 3, "disagree": 0}, "on_each_pair's_order": {"agree": 3, "disagree": 0}, "mean_difference": 1.02, "mean_absolute_difference_as_percent_of_the_mean_size": 61.6, "mean_absolute_difference_in_changes_between_members_as_percent_of_their_mean_size": 8.7}}}, {"quantity": "the barrier to uniform reversal by the layered hexagonal structure, in meV per formula unit", "methods_and_checks": ["DFT, from structures that the learned potential PET-MAD proposed. Each semilocal functional has its own relaxations, and any other method is a single point on those of r²SCAN+rVV10. A barrier is its top over the starting state, so it leaves out the larger climb from any lower structure on the way. Barriers have no measured values. The nearest checks against measurements follow, for r²SCAN+rVV10. The steepest slope of a uniform reversal's energy against its polarisation, in stress-free cells, against alloy films' coercive fields: 4.0 times as large on 9 values (mark 50%). This missed our marks. In clamped AlScN it's 6 times. Films switch by nuclei and moving walls. That slope's relative changes, against those of coercive fields: the changes are 39% off; 12 of 14 go the right way. This met our marks."], "members": [{"member": "Mg", "r²SCAN+rVV10": 176.9, "r²SCAN": 185.6, "PBEsol": 147.8, "LDA": 145.0, "HSE06": 178.6}, {"member": "Ca", "r²SCAN+rVV10": 188.3, "r²SCAN": 198.0, "PBEsol": 152.2, "LDA": 148.1, "HSE06": 190.0}, {"member": "Zn", "r²SCAN+rVV10": 215.5, "r²SCAN": 224.9, "PBEsol": 184.0, "LDA": 182.7, "HSE06": 216.2}], "agreement": {"margin": 2.0, "all methods": {"on_each_member's_sign": {"agree": 3, "disagree": 0}, "on_each_pair's_order": {"agree": 3, "disagree": 0}}, "r²SCAN against r²SCAN+rVV10": {"on_each_member's_sign": {"agree": 3, "disagree": 0}, "on_each_pair's_order": {"agree": 3, "disagree": 0}, "mean_difference": 9.27, "mean_absolute_difference_as_percent_of_the_mean_size": 4.8, "mean_absolute_difference_in_changes_between_members_as_percent_of_their_mean_size": 2.6}, "PBEsol against r²SCAN+rVV10": {"on_each_member's_sign": {"agree": 3, "disagree": 0}, "on_each_pair's_order": {"agree": 3, "disagree": 0}, "mean_difference": -32.2, "mean_absolute_difference_as_percent_of_the_mean_size": 16.7, "mean_absolute_difference_in_changes_between_members_as_percent_of_their_mean_size": 18.1}, "LDA against r²SCAN+rVV10": {"on_each_member's_sign": {"agree": 3, "disagree": 0}, "on_each_pair's_order": {"agree": 3, "disagree": 0}, "mean_difference": -35.0, "mean_absolute_difference_as_percent_of_the_mean_size": 18.1, "mean_absolute_difference_in_changes_between_members_as_percent_of_their_mean_size": 21.5}, "HSE06 against r²SCAN+rVV10": {"on_each_member's_sign": {"agree": 3, "disagree": 0}, "on_each_pair's_order": {"agree": 3, "disagree": 0}, "mean_difference": 1.37, "mean_absolute_difference_as_percent_of_the_mean_size": 0.7, "mean_absolute_difference_in_changes_between_members_as_percent_of_their_mean_size": 2.6}}}, {"quantity": "the barrier on the lowest free path found, in meV per formula unit", "methods_and_checks": ["DFT, from structures that the learned potential PET-MAD proposed. Each semilocal functional has its own relaxations, and any other method is a single point on those of r²SCAN+rVV10. A barrier is its top over the starting state, so it leaves out the larger climb from any lower structure on the way. On a free path the rows of atoms needn't reverse in step, so its barrier depends on the cell's size. The main method is r²SCAN+rVV10. The other methods have only the saddle that is highest in the main one. Barriers have no measured values. The nearest checks against measurements follow, for r²SCAN+rVV10. The steepest slope of a uniform reversal's energy against its polarisation, in stress-free cells, against alloy films' coercive fields: 4.0 times as large on 9 values (mark 50%). This missed our marks. In clamped AlScN it's 6 times. Films switch by nuclei and moving walls. That slope's relative changes, against those of coercive fields: the changes are 39% off; 12 of 14 go the right way. This met our marks."], "members": [{"member": "Mg", "r²SCAN+rVV10": 84.2, "r²SCAN": 80.9, "PBEsol": 81.7, "LDA": 84.9, "HSE06": 80.8}, {"member": "Ca", "r²SCAN+rVV10": 66.1, "r²SCAN": 62.6, "PBEsol": 65.6, "LDA": 68.6, "HSE06": 64.1}, {"member": "Zn", "r²SCAN+rVV10": 87.9, "r²SCAN": 84.4, "PBEsol": 85.3, "LDA": 88.7, "HSE06": 84.3}], "agreement": {"margin": 2.0, "all methods": {"on_each_member's_sign": {"agree": 3, "disagree": 0}, "on_each_pair's_order": {"agree": 3, "disagree": 0}}, "r²SCAN against r²SCAN+rVV10": {"on_each_member's_sign": {"agree": 3, "disagree": 0}, "on_each_pair's_order": {"agree": 3, "disagree": 0}, "mean_difference": -3.43, "mean_absolute_difference_as_percent_of_the_mean_size": 4.3, "mean_absolute_difference_in_changes_between_members_as_percent_of_their_mean_size": 0.9}, "PBEsol against r²SCAN+rVV10": {"on_each_member's_sign": {"agree": 3, "disagree": 0}, "on_each_pair's_order": {"agree": 3, "disagree": 0}, "mean_difference": -1.87, "mean_absolute_difference_as_percent_of_the_mean_size": 2.4, "mean_absolute_difference_in_changes_between_members_as_percent_of_their_mean_size": 9.6}, "LDA against r²SCAN+rVV10": {"on_each_member's_sign": {"agree": 3, "disagree": 0}, "on_each_pair's_order": {"agree": 3, "disagree": 0}, "mean_difference": 1.33, "mean_absolute_difference_as_percent_of_the_mean_size": 1.7, "mean_absolute_difference_in_changes_between_members_as_percent_of_their_mean_size": 8.3}, "HSE06 against r²SCAN+rVV10": {"on_each_member's_sign": {"agree": 3, "disagree": 0}, "on_each_pair's_order": {"agree": 3, "disagree": 0}, "mean_difference": -3.0, "mean_absolute_difference_as_percent_of_the_mean_size": 3.8, "mean_absolute_difference_in_changes_between_members_as_percent_of_their_mean_size": 7.3}}}, {"quantity": "the polarisation that reverses by the layered hexagonal structure, in μC/cm²", "methods_and_checks": ["DFT, from structures that the learned potential PET-MAD proposed. Each semilocal functional has its own relaxations, and any other method is a single point on those of r²SCAN+rVV10. The nearest checks against measurements follow, for r²SCAN+rVV10. The polarisation, against the remanent one of AlScN, AlBN, AlYN, AlGdN, GaScN and ZnMgO films: 7% off on 15 values (mark 10%); the changes are 37% off; 6 of 6 go the right way. This met our marks."], "members": [{"member": "Mg", "r²SCAN+rVV10": 131.6, "r²SCAN": 131.4, "PBEsol": 130.4, "LDA": 132.5}, {"member": "Ca", "r²SCAN+rVV10": 126.9, "r²SCAN": 126.6, "PBEsol": 125.7, "LDA": 127.6}, {"member": "Zn", "r²SCAN+rVV10": 133.8, "r²SCAN": 133.5, "PBEsol": 132.8, "LDA": 135.0}], "agreement": {"margin": 0.3, "all methods": {"on_each_member's_sign": {"agree": 3, "disagree": 0}, "on_each_pair's_order": {"agree": 3, "disagree": 0}}, "r²SCAN against r²SCAN+rVV10": {"on_each_member's_sign": {"agree": 3, "disagree": 0}, "on_each_pair's_order": {"agree": 3, "disagree": 0}, "mean_difference": -0.267, "mean_absolute_difference_as_percent_of_the_mean_size": 0.2, "mean_absolute_difference_in_changes_between_members_as_percent_of_their_mean_size": 1.4}, "PBEsol against r²SCAN+rVV10": {"on_each_member's_sign": {"agree": 3, "disagree": 0}, "on_each_pair's_order": {"agree": 3, "disagree": 0}, "mean_difference": -1.13, "mean_absolute_difference_as_percent_of_the_mean_size": 0.9, "mean_absolute_difference_in_changes_between_members_as_percent_of_their_mean_size": 2.9}, "LDA against r²SCAN+rVV10": {"on_each_member's_sign": {"agree": 3, "disagree": 0}, "on_each_pair's_order": {"agree": 3, "disagree": 0}, "mean_difference": 0.933, "mean_absolute_difference_as_percent_of_the_mean_size": 0.7, "mean_absolute_difference_in_changes_between_members_as_percent_of_their_mean_size": 7.2}}}]}